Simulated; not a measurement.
{"formula": "GaAs", "space_group": "F-43m", "property": "point defect", "of": {"defect": "Y on Ga's site"}, "method": {"name": "HSE06 supercell at one k-point, with the atoms relaxed from where r²SCAN left them after a search in PBEsol, and corrected for its size", "program": "VASP 6.6.1, with our DFT code for the band gap and the permittivities, and pydefect 0.10.1 for the correction", "known_error": "This sort of defect wasn't checked systematically, but donors' levels deeper than 0.1 eV were 0.3 eV from measured ones on average, and anion vacancies' 0.5 eV; those tests had no relaxation in the hybrid. This method failed a later check on impurities of many sorts, though it would have passed without the cases in Ge. It missed 11 of 52 measured levels, and we allowed at most a fifth. With each missed one put at a band edge, it was off by 17% of the gap on average, and a guess of mid-gap by 24%. That leaves out 54 more, which it hadn't settled or hadn't been run for. Of the 33 in hosts other than Ge it missed 2, and was off by 9%, against that guess's 24%."}, "notes": ["An electron that might trap itself beside it wasn't sought. Only the nearest neighbours are listed, so longer bonds may be left out."], "values": {"stable_charges": null, "transition_levels": null}, "structure": {"cell": {"a": 5.666}, "sites": [["Ga", "4a", 0, 0, 0], ["As", "4c", 0.25, 0.25, 0.25]], "relaxed_in": "r²SCAN", "starting_structure": "a measured one from the Crystallography Open Database"}, "ground_state": {"method": "r²SCAN", "program": "our DFT code", "energy_above_hull_meV_per_atom": 0, "magnetic_order": "none"}, "notes_on_the_results": {"notes": ["Charges from +2 to −4 were calculated, in a supercell of 54 atoms whose images lie 12.0 Å apart. There, at one mean-value k-point, away from Γ, VASP relaxed 26 defect structures with PBEsol, and then, with r²SCAN, the best at each charge that the defect held. A relaxation stops, often at its first step in the second functional, once it is predicted to gain under 4 meV more in the first or 8 meV in the second, and that gain is counted. One that runs out of steps may have up to 50 meV left. The size correction (after Kumagai and Oba) uses a static permittivity of 13.6.", "The defect's levels aren't settled, since the search for a trapped hole found only one that has at most a quarter of its orbital on any one atom, and whose depth this method can't give. What follows is what came out all the same, and none of it is settled.", "VASP then relaxed the perfect cell and seven of the defect's structures in HSE06, on the same lattice. The perfect cell's atoms hardly moved. The valence-band top is the perfect cell's highest level, moved by r²SCAN's step from its k-point to the true top, and the gap of 1.4 eV is HSE06's by our DFT code.", "The states that are counted give no level in the gap.", "Counting from the valence-band top, the study from r²SCAN's energies, in the same gap, has no level in the gap.", "At a charge of 0, it has 4 As at 2.66 to 2.71 Å, where Ga had 4 As at 2.45 Å.", "At a charge of +2 it can rearrange, but the best such structure that was found misses being stable by 0.12 eV where it comes nearest: it has 4 As at 2.75 to 2.86 Å, where Ga had 4 As at 2.45 Å, and lies 1.0 Å off the site, and 2 As atoms have moved 0.7 Å away from the defect's site.", "The defect's own relaxation in HSE06 gained 0.01 eV at +2, 0.01 eV at +1, 0.17 eV at 0, 0.01 eV at −1, 0.01 eV at −2, 0.01 eV at −3 and 0.01 eV at −4.", "No functional gave this defect settled charges or levels, so there are none to compare.", "Across a series of dopants on Ga's site in this crystal, r²SCAN, HSE06 and DD-RSH-CAM mostly agree on the trend of the levels that all three give as values. Among 19 dopants, 142 pairs of those levels have the same charges and lie at least 5% of the gap apart in some functional, and all three put 128 of these pairs in the same order. That leaves out any level that one of them doesn't settle, on which they may agree less. On whether a dopant can turn positive, negative, both or neither anywhere in the gap, they agree for 26 of the 29 whose stable charges all three give.", "The remaining notes are on the crystal's structure and ground state.", "At its size, the gap in r²SCAN is typically 20 to 40% too narrow, by our tests, and can be under half the real one."]}, "run_times": {"this_property": ["Our DFT code, r²SCAN single point (2 atoms, 6×6×6 k-mesh): 3 s on 4 vCPUs (AMD EPYC).", "Our DFT code, HSE06 single point with band energies (2 atoms, 7×7×7 k-mesh, bands at 1 k-point): 8 s on 16 vCPUs (AMD EPYC).", "Our DFT code, r²SCAN single point with band energies (2 atoms, 7×7×7 k-mesh, bands at 4 k-points): 4 s on 4 vCPUs (AMD EPYC).", "Our DFT code, r²SCAN DFPT Γ-point phonons, permittivity and Born charges with their ground state (2 atoms, 8×8×8 k-mesh, further k-points of its own for the field's response): 16 s on 4 vCPUs (Intel Xeon).", "pydefect, finite-size charge corrections, 35 runs: 1 to 3 s each on 4 vCPUs, summing to 73 s.", "Its runs, timed or not, include those on the perfect crystal, and the semilocal search for the defect's structures."]}}